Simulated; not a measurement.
{"formula": "Gd8Sn3O8", "space_group": "C2/m", "property": "Mössbauer parameters", "of": {"nucleus": "155Gd"}, "method": {"name": "r²SCAN", "program": "dft", "known_error": "In our tests its isomer shifts missed 17 measured ones by 0.02 mm/s on average, of a range of 0.7."}, "notes": ["The parameters are for atoms at rest. Velocities are for the γ ray of 86.5 keV. The coupling is eQVzz, for the ground level's tabulated quadrupole moment Q of +1270 mb (Stone, IAEA, INDC(NDS)-0833, 2021). A site's number counts its element's sites in the structure's order.", "The isomer shift is against a source in SmPd₃, from the density at the nucleus by a straight line that is fitted to the measured shifts of 17 sites. Thirteen of those sites are in closely related silicides, and none is in an oxide. In our tests on three metals, Vzz was 0.4 to 1.6 times the measured one.", "Spin–orbit coupling is left out, which can move the gradients at and beside Gd and Sn. In our tests it moved some heavy elements' by next to nothing, and Bi's in Bi₂Se₃ by over half.", "The gradients are those of the magnetic state, whose order, uneven filling of the orbitals or slight distortion can give a site a gradient or an asymmetry that the structure's symmetry forbids.", "Where the asymmetry is near 1, the signs and Vzz's axis say little.", "The remaining notes are on the crystal's structure and ground state.", "Without a U, r²SCAN can turn an insulating oxide or halide with moments into a metal.", "r²SCAN can choose the wrong magnetic order in a metal."], "caution": "The crystal's structure or ground state is in some doubt; see the notes after the results.", "structure": {"cell": {"a": 14.07, "b": 3.809, "c": 15, "beta": 111.19}, "sites": [["Gd", "4i", 0.1214, 0, 0.6476], ["Gd", "4i", 0.2814, 0, 0.9137], ["Gd", "4i", 0.3556, 0, 0.5762], ["Gd", "4i", 0.4484, 0, 0.1781], ["Sn", "2a", 0, 0, 0], ["Sn", "4i", 0.162, 0, 0.2499], ["O", "4i", 0.1212, 0, 0.794], ["O", "4i", 0.1684, 0, 0.5119], ["O", "4i", 0.2946, 0, 0.0676], ["O", "4i", 0.471, 0, 0.3673]], "relaxed_in": "r²SCAN", "starting_structure": "a guess, made by putting other elements into another crystal's structure, and relaxing or resizing it with learned potentials"}, "values": {"sites": {"Gd1": {"isomer_shift_mm_per_s": 0.48, "quadrupole_coupling_mm_per_s": 11.08, "Vzz_1e21_V_per_m2": 25.2, "asymmetry": 0.84, "Vzz_axis": "at 73° to its shortest bond (to O)"}, "Gd2": {"isomer_shift_mm_per_s": 0.49, "quadrupole_coupling_mm_per_s": 3.12, "Vzz_1e21_V_per_m2": 7.09, "asymmetry": 0.46, "Vzz_axis": "along a"}, "Gd3": {"isomer_shift_mm_per_s": 0.47, "quadrupole_coupling_mm_per_s": 7.56, "Vzz_1e21_V_per_m2": 17.2, "asymmetry": 0.08, "Vzz_axis": "at 60° to its shortest bond (to O)"}, "Gd4": {"isomer_shift_mm_per_s": 0.5, "quadrupole_coupling_mm_per_s": 9.35, "Vzz_1e21_V_per_m2": 21.2, "asymmetry": 0.05, "Vzz_axis": "at 73° to its shortest bond (to O)"}}, "mean_isomer_shift_mm_per_s": 0.49}, "ground_state": {"method": "r²SCAN", "program": "dft", "energy_above_hull_meV_per_atom": 0, "magnetic_order": "antiferromagnetic", "kind_of_order_is_decided_in_this_method": false}, "notes_on_the_results": {"notes": ["No hyperfine field is given, since in our tests at Eu and Gd its contact part was 3 to 8 times the whole measured field.", "The remaining notes are on the crystal's structure and ground state.", "The magnetic order is undecided, since the lowest states are too close to rank with confidence."]}, "run_times": {"this_property": ["r²SCAN single point with electric field gradients, 2 runs (19 atoms, spin-polarised): 4.0 min (324 k-points) and 6.2 min (540 k-points) on 16 vCPUs (AMD EPYC)."]}}